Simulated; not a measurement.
{"formula": "YSc2Mg8", "space_group": "C2/m", "property": "relaxed structure and formation energy", "method": {"name": "r²SCAN", "program": "dft", "known_error": "On alloys and other crystals with few anions or none in our tests, it missed measured formation enthalpies by 0.05 eV per atom and volumes by 1.5% on average. Its competing phases and elements may have used any of our builds. Put on one zero, their energies agreed within 0.13 meV per atom in nine of ten, but about one magnetic run in fifty ended in another state."}, "notes": ["A learned potential took the relaxation's first steps, and DFT finished it. No distortion of lower symmetry was looked for, except any that an order of spins or orbitals brings, so the crystal may be unstable against one.", "The hull is built from a list of measured and predicted phases of these elements, in the same method. Most of those were relaxed by a learned potential and then loosely by DFT, which in a few left the potential's cell as it was.", "In our tests the cohesive energies of 22 transition metals missed by 0.4 eV per atom on average, and a compound carries its elements' errors in proportion.", "The states at the Fermi level are averaged over about 0.1 eV.", "A label such as Mg1 counts that element's sites, in the structure's order.", "The formation energy is relative to hcp Y (ferromagnetic in r²SCAN, unlike the real metal; the moments lower that metal by about 40 meV per Y atom), hcp Sc (ferromagnetic in r²SCAN, unlike the real metal; the moments lower that metal by about 40 meV per Sc atom) and hcp Mg.", "Our list of phases has no other structure of this formula, so none was compared."], "caution": "Some of these results are doubtful; see the notes after them.", "values": {"formation_energy_eV_per_atom": -0.009, "energy_above_hull_meV_per_atom": 49, "cohesive_energy_eV_per_atom": 2.36, "band_gap_eV": 0.0, "states_at_fermi_level_per_eV_per_atom": 0.67, "unenhanced_sommerfeld_coefficient_mJ_per_K2_per_mol_of_atoms": 1.57, "density_g_per_cm3": 2.37, "volume_Å3_per_atom": 23.79, "magnetic_order": "none", "kind_of_order_is_decided_in_this_method": false, "list_of_orders": [{"order": "spins opposed in all of the Sc–Sc pairs at 6.11 Å and all at 6.18 Å (0.2 μB on Sc)", "energy_meV_per_magnetic_atom": -0.8}, {"order": "parallel spins (0.2 μB on Sc)", "energy_meV_per_magnetic_atom": 0}, {"order": "spins opposed in none of the Sc–Sc pairs at 6.11 Å and all at 6.18 Å (0.2 μB on Sc)", "energy_meV_per_magnetic_atom": 0.3}, {"order": "no moments", "energy_meV_per_magnetic_atom": 1.5}], "dimensions_of_bonding": 3, "is_polar": false, "nearest_neighbours_Å": {"Mg–Mg": 2.98, "Sc–Mg": 3.05, "Y–Mg": 3.17}, "neighbours": {"Y": "12 Mg at 3.17 to 3.57 Å and 2 Sc at 3.68 Å", "Sc": "11 Mg at 3.05 to 3.63 Å, 2 Sc at 3.47 Å and 1 Y at 3.68 Å", "Mg1": "7 Mg (4 at 3.01 to 3.14 and 3 at 3.57 to 3.58 Å), 3 Sc (1 at 3.11 and 2 at 3.12 Å) and 1 Y at 3.24 Å", "Mg2": "10 Mg (6 at 2.98 to 3.23 and 4 at 3.62 to 3.77 Å), 1 Y at 3.21 Å and 3 Sc (1 at 3.24 and 2 at 3.63 Å)", "Mg3": "9 Mg (3 at 2.98 to 3.12 and 6 at 3.57 to 3.75 Å), 3 Sc (1 at 3.05 and 2 at 3.14 Å) and 2 Y at 3.17 Å", "Mg4": "10 Mg at 3.10 to 3.67 Å, 2 Sc at 3.28 and 3.58 Å and 2 Y at 3.57 Å"}, "lowest_mixture_of_other_formulas": [{"formula": "ScMg3", "space_group": "P6_3/mmc", "share_of_atoms": 0.455, "formation_energy_eV_per_atom": -0.033, "structure_is_from": "the Materials Project"}, {"formula": "Y2Mg7", "space_group": "Cmcm", "share_of_atoms": 0.409, "formation_energy_eV_per_atom": -0.092, "structure_is_by_analogy": true}, {"formula": "ScMg", "space_group": "Pm-3m", "share_of_atoms": 0.136, "formation_energy_eV_per_atom": -0.039, "structure_is_from": "the Materials Project"}], "energy_above_that_mixture_meV_per_atom": 49}, "structure": {"cell": {"a": 14.943, "b": 5.122, "c": 7.829, "beta": 119.15}, "sites": [["Y", "2a", 0, 0, 0], ["Sc", "4i", 0.2722, 0, 0.3758], ["Mg", "4i", 0.0928, 0, 0.4696], ["Mg", "4i", 0.1874, 0, 0.9086], ["Mg", "4i", 0.3596, 0, 0.8183], ["Mg", "4i", 0.4604, 0, 0.2733]], "relaxed_in": "r²SCAN", "before_relaxation": {"source": "a calculated one from the Alexandria database", "space_group": "C2/m", "cell": {"a": 15.076, "b": 5.07, "c": 7.722, "beta": 117.12}, "sites": [["Y", "2a", 0, 0, 0], ["Sc", "4i", 0.272, 0, 0.3732], ["Mg", "4i", 0.0933, 0, 0.4686], ["Mg", "4i", 0.1852, 0, 0.9065], ["Mg", "4i", 0.3592, 0, 0.8189], ["Mg", "4i", 0.461, 0, 0.2745]]}}, "notes_on_the_results": {"notes": ["The magnetic order is undecided, since the lowest states are too close to rank with confidence. One of them has a net moment of 0.4 μB per formula unit, and the values are for another.", "This is the lowest state found from 14 collinear starts. The list's distances and energies, per Sc, are from rougher runs with fewer k-points, on the structure relaxed from parallel spins. With the two compared states relaxed and with the full k-points, this state lies 0.5 meV per Sc below parallel spins."]}, "run_times": {"relaxation_and_ground_state": ["The learned potential PET-MAD, first guess at the structure, which DFT may not use (11 atoms): 11 s on 4 vCPUs (AMD EPYC).", "r²SCAN single point, 2 runs (11 atoms): 12 s (120 k-points, light settings) and 18 s (45 k-points, spin-polarised) on 4 vCPUs (AMD EPYC).", "r²SCAN single point, 33 runs: from 7 s (11 atoms, 400 k-points) to 94 s (22 atoms, 72 k-points, spin-polarised, light settings) on 16 vCPUs (AMD EPYC), summing to 21 min.", "r²SCAN relaxation, 2 runs (11 atoms, 5 steps): 20 s (400 k-points) and 28 s (160 k-points, spin-polarised) on 16 vCPUs (AMD EPYC).", "r²SCAN single point with band energies (11 atoms, 200 k-points, bands at 282 k-points): 15 s on 16 vCPUs (AMD EPYC).", "Together these used 5.8 vCPU-hours."]}}